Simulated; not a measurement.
{"formula": "CaBi2Te4", "space_group": "R-3m", "property": "electronic permittivity and Born charges", "method": {"name": "HSE06 perturbation theory, with the ions held, on the structure from r²SCAN+rVV10", "program": "dft", "known_error": "In our tests of HSE06 on 19 crystals without moments, the electronic permittivity was typically 2% from the measured one, and at worst 35% too low."}, "notes": ["Those differ slightly, which adds to the error of any difference between the runs, and can by itself fail a check.", "The indices and the reflectance, at normal incidence, hold well below the gap and above the vibrations, and the polarisability is by Clausius and Mossotti's relation. A single permittivity is a mean over directions, and the single index and the reflectance follow from the mean electronic permittivity. The principal indices are listed lowest first, and the birefringence is their spread.", "Tensors have x along a and y in the plane of a and b, and a Born tensor is that of the atom at its site's listed position, with a row for each direction of the field. An element's sites are numbered in the structure's order.", "The structure's stability wasn't tested in HSE06.", "The remaining notes are on the crystal's structure and ground state.", "Without spin–orbit coupling, the gap in r²SCAN+rVV10 of a compound of Pb, Bi or Po can be far wider than the real one, as it is in PbTe and Bi₂Te₃.", "With spin–orbit coupling a gap in r²SCAN+rVV10 is usually too narrow, so it needn't be nearer the real one than the gap without."], "caution": "Some of these results are doubtful; see the notes after them.", "structure": {"cell": {"a": 4.423, "c": 42.693}, "sites": [["Ca", "3a", 0, 0, 0], ["Bi", "6c", 0, 0, 0.4251], ["Te", "6c", 0, 0, 0.1311], ["Te", "6c", 0, 0, 0.2898]], "relaxed_in": "r²SCAN+rVV10", "starting_structure": "a calculated one, made by putting other elements into a structure from the Materials Project or the Crystallography Open Database and relaxing it with the learned potential PET-OMat"}, "values": {"electronic_permittivity": 13.5, "refractive_index": 3.68, "principal_refractive_indices": [3.225, 3.888, 3.888], "birefringence": 0.663, "reflectance_below_the_gap": 0.328, "electronic_polarisability_Å3_per_formula_unit": 46.4, "electronic_permittivity_tensor": [[15.1, 0, 0], [0, 15.1, 0], [0, 0, 10.4]], "born_charges_e": [{"site": "Ca", "mean": 2.92, "tensor": [[2.51, 0, 0], [0, 2.51, 0], [0, 0, 3.76]]}, {"site": "Bi", "mean": 4.91, "tensor": [[6.24, 0, 0], [0, 6.24, 0], [0, 0, 2.26]]}, {"site": "Te1", "mean": -2.45, "tensor": [[-3.37, 0, 0], [0, -3.37, 0], [0, 0, -0.59]]}, {"site": "Te2", "mean": -3.93, "tensor": [[-4.12, 0, 0], [0, -4.12, 0], [0, 0, -3.55]]}]}, "ground_state": {"method": "r²SCAN+rVV10", "program": "dft", "energy_above_hull_meV_per_atom": 23, "magnetic_order": "none"}, "notes_on_the_results": {"notes": ["The field's first k-mesh was too coarse, so HSE06's response is from a finer one.", "Where the gap without exact exchange is narrow or closed, as it is here, HSE06's electronic permittivity can be far off. In our test on PbS, as HSE06 relaxed it, it was 24% too low.", "Spin–orbit coupling closes the gap in r²SCAN+rVV10, so these values, which leave it out, may be far off."]}, "run_times": {"this_property": ["HSE06 single point (7 atoms, 49 k-points): 12 s on 16 vCPUs (AMD EPYC).", "HSE06 DFPT permittivity and Born charges with their ground state (7 atoms, 49 k-points): 13 min on 32 vCPUs (AMD EPYC).", "r²SCAN DFPT permittivity and Born charges with their ground state (7 atoms, 49 k-points): 3.2 min on 4 vCPUs (AMD EPYC).", "r²SCAN DFPT permittivity and Born charges with their ground state (7 atoms, 98 k-points, 392-point k-mesh for the density and further k-points of its own for the field's response): 2.1 min on 4 vCPUs (AMD EPYC 9R45).", "HSE06 DFPT permittivity and Born charges with their ground state (7 atoms, 128 k-points, further k-points of its own for the field's response): 3.5 min on 32 vCPUs (AMD EPYC).", "Together these used 9.3 vCPU-hours."]}}